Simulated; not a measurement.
{"formula": "BaAuZn11", "space_group": "C2/m", "property": "Bader charges", "method": {"name": "r²SCAN, with Bader's analysis of the density", "program": "our DFT code", "known_error": "In our tests on over 100 crystals, our DFT code's and VASP's mean charges of an element differed by 0.01 e in the median, and by about 0.3 e at most, in perchlorates, where our DFT code's match a calculation with all the electrons."}, "notes": ["Sites are numbered by element in the order of the structure's list, and are given only where an element's atoms differ by 0.05 e or more.", "A Bader charge is not an oxidation state: in a salt it's usually smaller, and in an alloy it also counts how the atoms share the space.", "Our own script averages the atoms' charges, and gives any maximum of the density on a bond between two like atoms of a non-metal or metalloid to those atoms.", "Electrons between the atoms, as in an electride, count as an atom's unless the density has a maximum there.", "The values leave out spin–orbit coupling."], "structure": {"cell": {"a": 5.142, "b": 13.23, "c": 6.965, "beta": 111.04}, "sites": [["Ba", "2a", 0, 0, 0], ["Au", "2d", 0, 0.5, 0.5], ["Zn", "2c", 0, 0, 0.5], ["Zn", "4e", 0.25, 0.25, 0], ["Zn", "8j", 0.1199, 0.3751, 0.2425], ["Zn", "8j", 0.1659, 0.1802, 0.3586]], "relaxed_in": "r²SCAN", "starting_structure": "a calculated one from the Alexandria database"}, "values": {"mean_charges_e": {"Ba": 1.13, "Au": -0.97, "Zn": -0.01}, "charges_of_unlike_sites_e": {"Zn1": 0.12, "Zn2": -0.11, "Zn3": -0.05, "Zn4": 0.04}, "mean_basin_volumes_Å3": {"Ba": 24.8, "Au": 22.4, "Zn": 15.8}}, "ground_state": {"method": "r²SCAN", "program": "our DFT code", "energy_above_hull_meV_per_atom": 113, "magnetic_order": "none"}, "run_times": {"this_property": ["Our DFT code, r²SCAN single point with Bader charges (13 atoms, 384 k-points): 29 s on 16 vCPUs (Intel Xeon)."]}}